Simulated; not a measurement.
{"formula": "CsFeTiSe3", "space_group": "P2_1/m", "property": "relaxed structure and formation energy", "method": {"name": "r²SCAN+rVV10", "program": "dft"}, "notes": ["A learned potential took the relaxation's first steps, and DFT finished it. No distortion of lower symmetry was looked for, except any that an order of spins or orbitals brings, so the crystal may be unstable against one.", "The hull is built from a list of measured and predicted phases of these elements, in the same method. Most of those were relaxed by a learned potential and then loosely by DFT, which in a few left the potential's cell as it was.", "In our tests the cohesive energies of 22 transition metals missed by 0.4 eV per atom on average, and a compound carries its elements' errors in proportion.", "The states at the Fermi level are averaged over about 0.1 eV.", "A label such as Se1 counts that element's sites, in the structure's order.", "Our list of phases has no other structure of this formula, so none was compared.", "Without a U, r²SCAN+rVV10 can turn an insulating sulfide or selenide with moments into a metal, as r²SCAN did GaV₄S₈ in our tests, though most such metals had no gap in HSE06 either.", "r²SCAN+rVV10 can give a metal moments that are too large, or that the real one lacks, and can choose the wrong order.", "r²SCAN puts the magnetic metals Cr, Fe and Co too low in energy beside many of their compounds, so this crystal's energy above the hull may be too high."], "caution": "Some of these results are doubtful; see the notes after them.", "structure": {"cell": {"a": 9.271, "b": 3.788, "c": 10.038, "beta": 118.02}, "sites": [["Cs", "2e", 0.0262, 0.25, 0.2544], ["Fe", "2e", 0.5211, 0.25, 0.5951], ["Ti", "2e", 0.4759, 0.25, 0.1405], ["Se", "2e", 0.33, 0.25, 0.8546], ["Se", "2e", 0.668, 0.25, 0.4417], ["Se", "2e", 0.7199, 0.25, 0.8571]], "relaxed_in": "r²SCAN+rVV10", "before_relaxation": {"source": "a calculated one from the Alexandria database", "space_group": "P2_1/m", "cell": {"a": 9.36, "b": 3.755, "c": 10.068, "beta": 117.12}, "sites": [["Cs", "2e", 0.0186, 0.25, 0.2551], ["Fe", "2e", 0.5239, 0.25, 0.5964], ["Ti", "2e", 0.4761, 0.25, 0.1596], ["Se", "2e", 0.3416, 0.25, 0.8661], ["Se", "2e", 0.667, 0.25, 0.4432], ["Se", "2e", 0.723, 0.25, 0.854]]}}, "values": {"formation_energy_eV_per_atom": -1.14, "energy_above_hull_meV_per_atom": 31, "cohesive_energy_eV_per_atom": 4.26, "band_gap_eV": 0.0, "states_at_fermi_level_per_eV_per_atom": 0.27, "unenhanced_sommerfeld_coefficient_mJ_per_K2_per_mol_of_atoms": 0.63, "density_g_per_cm3": 5.05, "volume_Å3_per_atom": 25.93, "magnetic_order": "ferrimagnetic", "kind_of_order_is_decided_in_this_method": false, "net_moment_μB_per_formula_unit": 3.0, "dimensions_of_bonding": 3, "is_polar": false, "nearest_neighbours_Å": {"Fe–Se": 2.4, "Ti–Se": 2.53, "Cs–Se": 3.51}, "neighbours": {"Cs": "8 Se (7 at 3.51 to 3.65 and 1 at 4.52 Å), 2 Cs at 3.79 Å and 3 Fe (2 at 4.19 and 1 at 4.24 Å) [4 more Se at 5.26 to 5.33 Å]", "Fe": "4 Se (1 at 2.40 and 3 at 2.49 Å) and 2 Fe at 2.59 Å [FeSe₄ tetrahedron, angles 99 to 117°]", "Ti": "6 Se at 2.53 to 2.69 Å [TiSe₆ octahedron, angles 84 to 95°]", "Se1": "3 Ti (1 at 2.53 and 2 at 2.60 Å) and 2 Cs at 3.51 Å", "Se2": "3 Fe at 2.49 Å, 1 Ti at 2.69 Å and 3 Cs (2 at 3.58 and 1 at 4.52 Å)", "Se3": "1 Fe at 2.40 Å, 2 Ti at 2.63 Å and 3 Cs (2 at 3.59 and 1 at 3.65 Å)"}, "shortest_distances_of_other_pairs_Å": {"Fe–Ti": 3.25, "Ti–Ti": 3.59}, "lowest_mixture_of_other_formulas": [{"formula": "CsTi2Se4", "space_group": "R-3m", "share_of_atoms": 0.5, "formation_energy_eV_per_atom": -1.439, "structure_is_from": "our own calculations"}, {"formula": "CsFe2Se3", "space_group": "Cmcm", "share_of_atoms": 0.286, "formation_energy_eV_per_atom": -0.821, "structure_is_from": "the Materials Project"}, {"formula": "Cs2TiSe3", "space_group": "Cmcm", "share_of_atoms": 0.143, "formation_energy_eV_per_atom": -1.516, "structure_is_by_analogy": true}, {"formula": "Fe", "share_of_atoms": 0.071}], "energy_above_that_mixture_meV_per_atom": 31}, "notes_on_the_results": {"notes": ["Through its 4 Se, Fe shares edges with 2 Fe and 2 Ti, and corners with 2 Fe (Fe–Se–Fe 99°) and 1 Ti. Through its 6 Se, Ti shares edges with 2 Fe and 4 Ti, and a corner with 1 Fe. That count leaves out Cs.", "The formation energy is relative to bcc Cs, ferromagnetic bcc Fe, ω-Ti (lower in r²SCAN+rVV10 than its usual form) and trigonal Se.", "The magnetic order is undecided, since the lowest states are too close to rank with confidence.", "It has no gap, as the valence and conduction bands overlap, by at least 0.23 eV."], "on_the_method": {"known_error": "On compounds with a large volume per atom in our tests, it missed measured formation enthalpies by 0.06 eV per atom and volumes by 1.7% on average. Its competing phases and elements may have used any of our builds. Put on one zero, their energies agreed within 0.13 meV per atom in nine of ten, but about one magnetic run in fifty ended in another state."}}, "run_times": {"relaxation_and_ground_state": ["The learned potential PET-OMat, first guess at the structure, which DFT may not use (12 atoms): 7 s on 4 vCPUs (AMD EPYC).", "r²SCAN+rVV10 single point (12 atoms, 32 k-points, spin-polarised): 1.7 min on 4 vCPUs (Intel Xeon).", "r²SCAN+rVV10 single point (12 atoms, 168 k-points, spin-polarised, light settings): 45 s on 16 vCPUs (Intel Xeon).", "r²SCAN+rVV10 relaxation (12 atoms, 140 k-points, spin-polarised, 12 steps): 73 s on 16 vCPUs (Intel Xeon).", "r²SCAN+rVV10 single point, 18 runs: from 13 s (12 atoms, 168 k-points, light settings) to 2.2 min (24 atoms, 160 k-points, spin-polarised) on 16 vCPUs, summing to 12 min.", "r²SCAN+rVV10 single point with band energies, 4 runs (12 atoms, 320 k-points, spin-polarised): from 36 s (bands at 35 k-points) to 69 s (bands at 45 k-points) on 16 vCPUs (Intel Xeon), summing to 3.6 min.", "Together these used 4.9 vCPU-hours."]}}